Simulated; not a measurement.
{"material": "amorphous La₀.₇Ta₀.₃O₁.₈ on InP", "family": "amorphous insulators on silicon, germanium and other cubic channels", "design": {"channel": "InP", "host": "La", "guest": "Ta", "share": 0.3, "nitrogen": 0}, "what": "one periodic stack of amorphous La₀.₇Ta₀.₃O₁.₈ and InP(001), with two interfaces", "formula": "In48La32Ta14O95P40", "method": "A stack is periodic, with two abrupt interfaces on InP(001), and has no native oxide, interlayer, hydrogen or fixed charge. Both of the channel's faces end in In. The insulator has just enough extra anions to take the electrons of the faces' cut bonds. The insulator was melted and quenched between the faces by the learned potential PET-MAD, with every mass set to 25 u, under restraints that keep the channel whole, its back bonds free of anions, the anions apart and the film unpolarised. Then r²SCAN relaxed it for up to about eight steps at one k-point, with the channel's inner planes held, and lined up the two sides by the potentials at their atoms. The insulator's edges are medians over 6 cells of the glass alone, which PET-MAD quenched and r²SCAN relaxed. They are from PBE0 with 1/ε∞ of exact exchange, in one snapshot of PET-MAD's zero-point and 300 K vibrations. The channel's edges are HSE06's at r²SCAN's lattice, with the valence edge raised as spin–orbit coupling raises r²SCAN's. The code is our DFT code, but for the channel's lattice and spin–orbit shift and the glass's ε∞, which are VASP's.", "check_against_measurements": {"summary": "This method failed its check, against internal photoemission from one group on 12 channels and photoemission from seven groups on silicon. Between channels, a change in the insulator's conduction edge over the channel's valence edge was 0.68 eV off (root mean square), where 0.5 was allowed and predicting no change gives 0.70. A change of insulator was 0.69 eV off for electrons, against 0.64, and 0.87 for holes, against 0.92. Without silica, both were about twice as far off as predicting no change. Against internal photoemission, the conduction edges of insulators other than silica lay 0.5 eV too low on silicon, on average, and 0.5 eV too high on germanium. Barriers for holes were 0.7 eV too high on average, and Al₂O₃'s and HfO₂'s on silicon 0.9 to 2.3 eV too high. Nine of the alloy channels weren't compared, SiGe among them. The channel's gap, which the barrier for electrons subtracts, is unchecked, as are the density, the permittivity and the bonds.", "properties": {}}, "caveats": ["The potential feels no long-range field, and it sets where the ions near the interface end up, and so the interface's dipole. Melting eight pairs again in r²SCAN moved their mean barriers by up to 0.7 eV, and the standard errors leave that out.", "A stack has a gap if r²SCAN gives it over 0.3 eV at its one k-point. The others are averaged in, and the mean is unsound if they are the majority.", "By our own rule, a cell is partly crystallised if its cations' strongest Bragg peak is over half a perfect crystal's. Glassy ones have 0.15 to 0.4 of it, and some lie between.", "The hybrid's gaps of these glasses can miss those of real films by about 2 eV either way. Silica's is 9.9 eV against a measured 8.9 (Afanas'ev and Stesmans, 2000)."], "this_stack": {"electron_barrier_ev": 2.16, "hole_barrier_ev": 2.181, "r2scan_gap_at_one_k_point_ev": 1.746}, "mean_of_all_stacks": {"electron_barrier_ev": 2.581, "hole_barrier_ev": 1.76, "percent_with_a_gap": 100.0}, "partly_crystallised": false, "strongest_bragg_peak_of_the_cations": 0.3, "mean_atom_of_the_channel_faces": {"bonds_to_insulator_anions": 2.312, "bonds_to_insulator_cations": 0.0, "bonds_along_the_face": 0.0, "share_with_under_four_bonds": 0.0}, "largest_force_left_ev_angstrom": 0.069, "quench_ps": 13.8, "structure_from_learned_potential": {"lattice_angstrom": [[11.81, 0.0, 0.0], [0.0, 11.81, 0.0], [0.0, 0.0, 32.936]], "sites_fractional": [["In", 0.0088, 0.0321, 0.4544], ["In", 0.2797, 0.2153, 0.4551], ["In", 0.0474, 0.5226, 0.4516], ["In", 0.2648, 0.7526, 0.4447], ["In", 0.4941, 0.0065, 0.4527], ["In", 0.7165, 0.2414, 0.4439], ["In", 0.5287, 0.5192, 0.4471], ["In", 0.7458, 0.7348, 0.4482], ["P", 0.1414, 0.3678, 0.4077], ["P", 0.3819, 0.117, 0.399], ["P", 0.1179, 0.8815, 0.4093], ["P", 0.3841, 0.6247, 0.4018], ["P", 0.6205, 0.3813, 0.3983], ["P", 0.8762, 0.1368, 0.4062], ["P", 0.6274, 0.8761, 0.4083], ["P", 0.889, 0.6213, 0.407], ["In", 0.007, 0.2599, 0.36], ["In", 0.2443, 0.9968, 0.3586], ["In", 0.0005, 0.7529, 0.3598], ["In", 0.2512, 0.4977, 0.3594], ["In", 0.4982, 0.2507, 0.3559], ["In", 0.7519, 0.0005, 0.3609], ["In", 0.5057, 0.7559, 0.3587], ["In", 0.7583, 0.5053, 0.3582], ["P", 0.125, 0.125, 0.3137], ["P", 0.375, 0.375, 0.3137], ["P", 0.125, 0.625, 0.3137], ["P", 0.375, 0.875, 0.3137], ["P", 0.625, 0.125, 0.3137], ["P", 0.875, 0.375, 0.3137], ["P", 0.625, 0.625, 0.3137], ["P", 0.875, 0.875, 0.3137], ["In", 0.0, 0.0, 0.2689], ["In", 0.25, 0.25, 0.2689], ["In", 0.0, 0.5, 0.2689], ["In", 0.25, 0.75, 0.2689], ["In", 0.5, 0.0, 0.2689], ["In", 0.75, 0.25, 0.2689], ["In", 0.5, 0.5, 0.2689], ["In", 0.75, 0.75, 0.2689], ["P", 0.125, 0.375, 0.2241], ["P", 0.375, 0.125, 0.2241], ["P", 0.125, 0.875, 0.2241], ["P", 0.375, 0.625, 0.2241], ["P", 0.625, 0.375, 0.2241], ["P", 0.875, 0.125, 0.2241], ["P", 0.625, 0.875, 0.2241], ["P", 0.875, 0.625, 0.2241], ["In", 0.0, 0.25, 0.1793], ["In", 0.25, 0.0, 0.1793], ["In", 0.0, 0.75, 0.1793], ["In", 0.25, 0.5, 0.1793], ["In", 0.5, 0.25, 0.1793], ["In", 0.75, 0.0, 0.1793], ["In", 0.5, 0.75, 0.1793], ["In", 0.75, 0.5, 0.1793], ["P", 0.125, 0.125, 0.1345], ["P", 0.375, 0.375, 0.1345], ["P", 0.125, 0.625, 0.1345], ["P", 0.375, 0.875, 0.1345], ["P", 0.625, 0.125, 0.1345], ["P", 0.875, 0.375, 0.1345], ["P", 0.625, 0.625, 0.1345], ["P", 0.875, 0.875, 0.1345], ["In", 0.0018, 0.9987, 0.0869], ["In", 0.2548, 0.2456, 0.0892], ["In", 0.9974, 0.5012, 0.0918], ["In", 0.2533, 0.749, 0.0865], ["In", 0.4923, 0.0068, 0.0886], ["In", 0.7556, 0.2445, 0.0883], ["In", 0.4922, 0.5017, 0.0877], ["In", 0.7469, 0.7535, 0.0925], ["P", 0.1289, 0.3816, 0.0491], ["P", 0.3627, 0.1163, 0.0374], ["P", 0.129, 0.8783, 0.0389], ["P", 0.3741, 0.6259, 0.0389], ["P", 0.6233, 0.3679, 0.0458], ["P", 0.8763, 0.1197, 0.037], ["P", 0.6291, 0.883, 0.0486], ["P", 0.8726, 0.6301, 0.0495], ["In", 0.0312, 0.2446, 0.0046], ["In", 0.2337, 0.9933, 0.9816], ["In", 0.9949, 0.7461, 0.0014], ["In", 0.2145, 0.5241, 0.9981], ["In", 0.4998, 0.2442, 1.0], ["In", 0.7584, 0.9637, 0.9939], ["In", 0.5244, 0.7629, 0.9978], ["In", 0.7348, 0.5194, 0.0088], ["La", 0.6126, 0.5161, 0.9193], ["O", 0.2809, 0.4331, 0.7914], ["O", 0.6175, 0.6247, 0.9778], ["O", 0.1388, 0.1462, 0.9648], ["O", 0.161, 0.6393, 0.4813], ["Ta", 0.1741, 0.2797, 0.9208], ["O", 0.8811, 0.1772, 0.8467], ["O", 0.859, 0.9089, 0.5717], ["O", 0.4968, 0.205, 0.7862], ["O", 0.1293, 0.3708, 0.6571], ["O", 0.4551, 0.4077, 0.7464], ["La", 0.0744, 0.5987, 0.7703], ["La", 0.78, 0.4856, 0.5223], ["O", 0.5876, 0.2276, 0.608], ["O", 0.8595, 0.0925, 0.6093], ["O", 0.1349, 0.8788, 0.5614], ["O", 0.4549, 0.628, 0.7108], ["O", 0.315, 0.8295, 0.857], ["La", 0.513, 0.3051, 0.6835], ["O", 0.3354, 0.5978, 0.5655], ["La", 0.2972, 0.0435, 0.8604], ["O", 0.4677, 0.6892, 0.8959], ["O", 0.6786, 0.1625, 0.6895], ["O", 0.1461, 0.6366, 0.8299], ["O", 0.792, 0.4736, 0.9522], ["O", 0.9563, 0.642, 0.5584], ["O", 0.1657, 0.1054, 0.6727], ["La", 0.8018, 0.8195, 0.9042], ["O", 0.1385, 0.6268, 0.6242], ["O", 0.2714, 0.0851, 0.5862], ["La", 0.4998, 0.7147, 0.5558], ["Ta", 0.8121, 0.0725, 0.5533], ["O", 0.2982, 0.2294, 0.7317], ["O", 0.7908, 0.2305, 0.5507], ["Ta", 0.3171, 0.4476, 0.5338], ["O", 0.6517, 0.6101, 0.4783], ["O", 0.956, 0.4345, 0.4972], ["O", 0.5327, 0.1398, 0.9485], ["O", 0.7041, 0.668, 0.5657], ["O", 0.0077, 0.3095, 0.9429], ["O", 0.6847, 0.4183, 0.6749], ["La", 0.3351, 0.5847, 0.6456], ["O", 0.1451, 0.1195, 0.4818], ["O", 0.5123, 0.6732, 0.6259], ["O", 0.4015, 0.1239, 0.4972], ["Ta", 0.3116, 0.0508, 0.6932], ["La", 0.7645, 0.2738, 0.6251], ["O", 0.8261, 0.7723, 0.5033], ["La", 0.0808, 0.0258, 0.6073], ["O", 0.3913, 0.1632, 0.6569], ["O", 0.1488, 0.3974, 0.8797], ["O", 0.8088, 0.452, 0.5938], ["La", 0.1084, 0.801, 0.8703], ["O", 0.8775, 0.8486, 0.9702], ["La", 0.1505, 0.688, 0.5532], ["O", 0.4673, 0.0483, 0.7212], ["O", 0.8456, 0.0025, 0.7176], ["La", 0.5645, 0.2228, 0.5313], ["O", 0.1666, 0.4454, 0.5613], ["O", 0.6212, 0.8843, 0.9527], ["La", 0.524, 0.8127, 0.6909], ["O", 0.7498, 0.0496, 0.9348], ["La", 0.4843, 0.0327, 0.6083], ["O", 0.9125, 0.9317, 0.7951], ["Ta", 0.5383, 0.0343, 0.7711], ["O", 0.606, 0.9261, 0.6441], ["O", 0.6919, 0.0849, 0.7759], ["La", 0.9566, 0.5208, 0.9191], ["O", 0.9262, 0.0693, 0.5112], ["O", 0.7574, 0.6077, 0.8839], ["O", 0.4473, 0.9375, 0.9029], ["O", 0.6586, 0.0386, 0.5542], ["O", 0.5864, 0.8791, 0.7615], ["La", 0.0506, 0.9605, 0.7324], ["O", 0.7086, 0.7178, 0.8173], ["Ta", 0.7872, 0.5693, 0.828], ["La", 0.0445, 0.3159, 0.8254], ["O", 0.3754, 0.8663, 0.4753], ["O", 0.4276, 0.8826, 0.5649], ["O", 0.6258, 0.1168, 0.4724], ["La", 0.7122, 0.5942, 0.6386], ["O", 0.1242, 0.9766, 0.828], ["O", 0.0688, 0.6019, 0.9748], ["La", 0.7977, 0.9258, 0.6486], ["O", 0.656, 0.9283, 0.8692], ["O", 0.432, 0.3824, 0.8674], ["Ta", 0.7892, 0.1527, 0.7276], ["O", 0.9601, 0.7102, 0.8981], ["La", 0.2827, 0.979, 0.5263], ["O", 0.4312, 0.5023, 0.4988], ["La", 0.9174, 0.1388, 0.9173], ["Ta", 0.8411, 0.7517, 0.5596], ["Ta", 0.3785, 0.5502, 0.7527], ["O", 0.8958, 0.2427, 0.6967], ["O", 0.319, 0.209, 0.9078], ["O", 0.0091, 0.9118, 0.6608], ["O", 0.008, 0.7678, 0.735], ["Ta", 0.4876, 0.2696, 0.9032], ["O", 0.4868, 0.3618, 0.9517], ["O", 0.2432, 0.9769, 0.7367], ["La", 0.8264, 0.4455, 0.7283], ["O", 0.3946, 0.3409, 0.5622], ["La", 0.0155, 0.4589, 0.6115], ["O", 0.7753, 0.282, 0.7634], ["O", 0.2423, 0.3457, 0.4961], ["O", 0.0908, 0.1764, 0.879], ["O", 0.5382, 0.1362, 0.8716], ["La", 0.2612, 0.2683, 0.6149], ["O", 0.7171, 0.7556, 0.695], ["O", 0.3844, 0.4093, 0.6492], ["O", 0.3571, 0.9298, 0.6613], ["O", 0.4465, 0.9848, 0.8125], ["O", 0.065, 0.2323, 0.5863], ["La", 0.7891, 0.8013, 0.76], ["O", 0.669, 0.3517, 0.4934], ["O", 0.2376, 0.6788, 0.9119], ["Ta", 0.5882, 0.0087, 0.9139], ["O", 0.4098, 0.6318, 0.7999], ["O", 0.2229, 0.9226, 0.9223], ["O", 0.0164, 0.1401, 0.7793], ["La", 0.0072, 0.7134, 0.6658], ["La", 0.054, 0.2737, 0.5206], ["O", 0.9109, 0.5394, 0.6718], ["O", 0.0178, 0.4071, 0.7581], ["O", 0.9176, 0.477, 0.8439], ["La", 0.684, 0.2525, 0.8272], ["La", 0.5157, 0.7994, 0.8333], ["O", 0.8469, 0.7417, 0.6227], ["O", 0.9415, 0.9675, 0.8792], ["Ta", 0.3547, 0.2858, 0.7804], ["O", 0.3752, 0.8237, 0.9716], ["O", 0.6404, 0.3247, 0.8919], ["La", 0.2985, 0.5408, 0.8605], ["O", 0.6874, 0.4596, 0.8136], ["O", 0.8612, 0.6058, 0.775], ["O", 0.2618, 0.2124, 0.8162], ["Ta", 0.9784, 0.0413, 0.8268], ["La", 0.0956, 0.2755, 0.7134], ["O", 0.2307, 0.3917, 0.9556], ["Ta", 0.3498, 0.7928, 0.9153], ["O", 0.2387, 0.5769, 0.7261]]}, "structure_after_r2scan": {"lattice_angstrom": [[11.81, 0.0, 0.0], [0.0, 11.81, 0.0], [0.0, 0.0, 32.936]], "sites_fractional": [["In", 0.0082, 0.0291, 0.4556], ["In", 0.2812, 0.2114, 0.4548], ["In", 0.0473, 0.5188, 0.452], ["In", 0.2646, 0.7473, 0.4442], ["In", 0.4938, 0.0039, 0.453], ["In", 0.7156, 0.2418, 0.4438], ["In", 0.5344, 0.5093, 0.4508], ["In", 0.7465, 0.7318, 0.4496], ["P", 0.1425, 0.366, 0.4078], ["P", 0.3831, 0.1143, 0.3986], ["P", 0.1168, 0.879, 0.4098], ["P", 0.3879, 0.6182, 0.4033], ["P", 0.6204, 0.3803, 0.3977], ["P", 0.8772, 0.136, 0.4069], ["P", 0.628, 0.873, 0.409], ["P", 0.8894, 0.6191, 0.4075], ["In", 0.0068, 0.2595, 0.3605], ["In", 0.2426, 0.995, 0.3591], ["In", 0.9999, 0.7518, 0.3602], ["In", 0.2517, 0.4975, 0.36], ["In", 0.4973, 0.2498, 0.3559], ["In", 0.7518, 0.9998, 0.3618], ["In", 0.5041, 0.7533, 0.3598], ["In", 0.7588, 0.5055, 0.3585], ["P", 0.125, 0.125, 0.3137], ["P", 0.375, 0.375, 0.3137], ["P", 0.125, 0.625, 0.3137], ["P", 0.375, 0.875, 0.3137], ["P", 0.625, 0.125, 0.3137], ["P", 0.875, 0.375, 0.3137], ["P", 0.625, 0.625, 0.3137], ["P", 0.875, 0.875, 0.3137], ["In", 0.0, 0.0, 0.2689], ["In", 0.25, 0.25, 0.2689], ["In", 0.0, 0.5, 0.2689], ["In", 0.25, 0.75, 0.2689], ["In", 0.5, 0.0, 0.2689], ["In", 0.75, 0.25, 0.2689], ["In", 0.5, 0.5, 0.2689], ["In", 0.75, 0.75, 0.2689], ["P", 0.125, 0.375, 0.2241], ["P", 0.375, 0.125, 0.2241], ["P", 0.125, 0.875, 0.2241], ["P", 0.375, 0.625, 0.2241], ["P", 0.625, 0.375, 0.2241], ["P", 0.875, 0.125, 0.2241], ["P", 0.625, 0.875, 0.2241], ["P", 0.875, 0.625, 0.2241], ["In", 0.0, 0.25, 0.1793], ["In", 0.25, 0.0, 0.1793], ["In", 0.0, 0.75, 0.1793], ["In", 0.25, 0.5, 0.1793], ["In", 0.5, 0.25, 0.1793], ["In", 0.75, 0.0, 0.1793], ["In", 0.5, 0.75, 0.1793], ["In", 0.75, 0.5, 0.1793], ["P", 0.125, 0.125, 0.1345], ["P", 0.375, 0.375, 0.1345], ["P", 0.125, 0.625, 0.1345], ["P", 0.375, 0.875, 0.1345], ["P", 0.625, 0.125, 0.1345], ["P", 0.875, 0.375, 0.1345], ["P", 0.625, 0.625, 0.1345], ["P", 0.875, 0.875, 0.1345], ["In", 0.0008, 0.9989, 0.0862], ["In", 0.2538, 0.2464, 0.0888], ["In", 0.9979, 0.5008, 0.0913], ["In", 0.2524, 0.7485, 0.0857], ["In", 0.491, 0.0082, 0.0889], ["In", 0.7561, 0.2444, 0.0884], ["In", 0.4905, 0.5027, 0.0873], ["In", 0.7464, 0.7543, 0.0924], ["P", 0.1316, 0.3848, 0.0481], ["P", 0.3613, 0.115, 0.0378], ["P", 0.1268, 0.8757, 0.0386], ["P", 0.3737, 0.6267, 0.0373], ["P", 0.6227, 0.3684, 0.0468], ["P", 0.8764, 0.1217, 0.0368], ["P", 0.6285, 0.8853, 0.0494], ["P", 0.8734, 0.6322, 0.0496], ["In", 0.0335, 0.246, 0.0043], ["In", 0.2395, 0.987, 0.9825], ["In", 0.9925, 0.745, 0.9992], ["In", 0.2135, 0.5254, 0.9947], ["In", 0.5014, 0.2419, 0.0014], ["In", 0.7546, 0.9663, 0.9938], ["In", 0.5232, 0.7689, 0.9978], ["In", 0.7326, 0.5217, 0.0103], ["La", 0.6016, 0.5168, 0.9217], ["O", 0.2811, 0.4311, 0.7923], ["O", 0.6188, 0.6303, 0.9791], ["O", 0.1379, 0.1404, 0.9654], ["O", 0.161, 0.6349, 0.4817], ["Ta", 0.1727, 0.2733, 0.9201], ["O", 0.8828, 0.1582, 0.8509], ["O", 0.8564, 0.904, 0.5729], ["O", 0.4948, 0.2027, 0.7859], ["O", 0.1289, 0.3641, 0.6568], ["O", 0.45, 0.4063, 0.7456], ["La", 0.0711, 0.5901, 0.7722], ["La", 0.7812, 0.4798, 0.5238], ["O", 0.5874, 0.2165, 0.6086], ["O", 0.8563, 0.088, 0.6101], ["O", 0.1349, 0.8737, 0.5611], ["O", 0.4493, 0.629, 0.7119], ["O", 0.3123, 0.8235, 0.8594], ["La", 0.5096, 0.2983, 0.6849], ["O", 0.3317, 0.5921, 0.5673], ["La", 0.2885, 0.0401, 0.8604], ["O", 0.4745, 0.6946, 0.8991], ["O", 0.6771, 0.1651, 0.6954], ["O", 0.1343, 0.6299, 0.8335], ["O", 0.7845, 0.4717, 0.9539], ["O", 0.9547, 0.6347, 0.5576], ["O", 0.1655, 0.1016, 0.6717], ["La", 0.791, 0.8072, 0.906], ["O", 0.1372, 0.6213, 0.6244], ["O", 0.2719, 0.0784, 0.5851], ["La", 0.4993, 0.7031, 0.5553], ["Ta", 0.8112, 0.0679, 0.554], ["O", 0.2984, 0.2254, 0.7308], ["O", 0.7863, 0.2262, 0.5502], ["Ta", 0.3178, 0.4438, 0.534], ["O", 0.6542, 0.6078, 0.4801], ["O", 0.9561, 0.4297, 0.4975], ["O", 0.5319, 0.1397, 0.9493], ["O", 0.7045, 0.6616, 0.5658], ["O", 0.0052, 0.299, 0.9421], ["O", 0.682, 0.4135, 0.6761], ["La", 0.3355, 0.579, 0.6465], ["O", 0.1466, 0.1163, 0.4816], ["O", 0.5139, 0.6644, 0.6261], ["O", 0.4032, 0.1192, 0.4972], ["Ta", 0.3099, 0.0456, 0.6932], ["La", 0.7619, 0.267, 0.6269], ["O", 0.8264, 0.7716, 0.504], ["La", 0.0801, 0.0184, 0.6073], ["O", 0.3913, 0.1555, 0.6568], ["O", 0.143, 0.3854, 0.8781], ["O", 0.8083, 0.4443, 0.5948], ["La", 0.102, 0.7919, 0.8753], ["O", 0.8792, 0.857, 0.9696], ["La", 0.1487, 0.6829, 0.5536], ["O", 0.4637, 0.041, 0.7222], ["O", 0.8432, 0.9947, 0.7184], ["La", 0.5664, 0.2167, 0.5316], ["O", 0.1689, 0.4351, 0.562], ["O", 0.6202, 0.8847, 0.9535], ["La", 0.5221, 0.8121, 0.6926], ["O", 0.7488, 0.0493, 0.9342], ["La", 0.4831, 0.0238, 0.608], ["O", 0.9031, 0.9147, 0.7964], ["Ta", 0.5357, 0.0317, 0.7722], ["O", 0.6062, 0.9226, 0.645], ["O", 0.6897, 0.0813, 0.778], ["La", 0.9449, 0.5069, 0.9191], ["O", 0.9286, 0.065, 0.5128], ["O", 0.7488, 0.5976, 0.8838], ["O", 0.4437, 0.9408, 0.9043], ["O", 0.6581, 0.0325, 0.5528], ["O", 0.5843, 0.8756, 0.7624], ["La", 0.0481, 0.9505, 0.7337], ["O", 0.6975, 0.7039, 0.8168], ["Ta", 0.775, 0.5555, 0.8279], ["La", 0.0301, 0.2998, 0.8259], ["O", 0.3718, 0.865, 0.4731], ["O", 0.4286, 0.8748, 0.5625], ["O", 0.6259, 0.1158, 0.4711], ["La", 0.7093, 0.5904, 0.64], ["O", 0.1175, 0.9619, 0.8286], ["O", 0.0621, 0.5966, 0.9744], ["La", 0.7983, 0.9183, 0.6496], ["O", 0.6527, 0.9217, 0.8699], ["O", 0.4254, 0.3877, 0.8726], ["Ta", 0.7926, 0.1453, 0.7312], ["O", 0.9518, 0.6999, 0.9026], ["La", 0.2821, 0.9741, 0.5253], ["O", 0.4326, 0.5133, 0.5018], ["La", 0.9363, 0.1059, 0.9229], ["Ta", 0.8407, 0.7464, 0.5601], ["Ta", 0.3742, 0.5485, 0.7537], ["O", 0.8944, 0.2373, 0.6977], ["O", 0.319, 0.2036, 0.908], ["O", 0.0091, 0.9042, 0.6618], ["O", 0.0034, 0.7575, 0.7365], ["Ta", 0.486, 0.269, 0.905], ["O", 0.4848, 0.3595, 0.9539], ["O", 0.2392, 0.9733, 0.7369], ["La", 0.8243, 0.4335, 0.7292], ["O", 0.3971, 0.3355, 0.561], ["La", 0.0141, 0.4535, 0.6124], ["O", 0.7948, 0.2713, 0.7694], ["O", 0.2475, 0.3453, 0.4947], ["O", 0.0975, 0.1608, 0.8803], ["O", 0.5422, 0.1365, 0.8726], ["La", 0.262, 0.2622, 0.6145], ["O", 0.7144, 0.7489, 0.6948], ["O", 0.3841, 0.4029, 0.6487], ["O", 0.354, 0.9227, 0.6618], ["O", 0.4434, 0.9826, 0.8136], ["O", 0.0632, 0.2244, 0.5858], ["La", 0.7838, 0.7885, 0.7605], ["O", 0.6594, 0.3549, 0.4928], ["O", 0.2437, 0.6717, 0.916], ["Ta", 0.587, 0.0089, 0.9135], ["O", 0.4049, 0.6301, 0.8013], ["O", 0.2163, 0.9181, 0.9232], ["O", 0.0046, 0.1224, 0.7797], ["La", 0.0078, 0.7052, 0.6675], ["La", 0.0566, 0.2691, 0.5209], ["O", 0.9122, 0.5299, 0.674], ["O", 0.0204, 0.3973, 0.7599], ["O", 0.9011, 0.4564, 0.8451], ["La", 0.69, 0.2445, 0.8306], ["La", 0.5104, 0.7954, 0.833], ["O", 0.8493, 0.7333, 0.623], ["O", 0.9399, 0.9446, 0.8802], ["Ta", 0.3526, 0.2828, 0.7799], ["O", 0.371, 0.8343, 0.973], ["O", 0.6346, 0.329, 0.8923], ["La", 0.2902, 0.5338, 0.8612], ["O", 0.6755, 0.4481, 0.8117], ["O", 0.8562, 0.5927, 0.7765], ["O", 0.2582, 0.2062, 0.8146], ["Ta", 0.9704, 0.0236, 0.8278], ["La", 0.095, 0.2691, 0.7129], ["O", 0.2277, 0.389, 0.954], ["Ta", 0.3507, 0.7919, 0.9166], ["O", 0.2338, 0.5756, 0.7277]]}, "definitions": "The barrier for holes is the channel's valence edge less the insulator's, and that for electrons is the insulator's conduction edge less the channel's. By our own rule, the glass's valence edge passes over one filled level for every 20 anions, which in oxides usually puts it 0.2 to 0.7 eV under the highest, and with nitrogen can put it further. Its conduction edge passes over up to as many empty levels that are spread over fewer than ten atoms.", "run_times": ["r²SCAN and HSE06 on the channel's crystal in our DFT code (8 atoms): 28 s on 16 vCPUs (AMD EPYC).", "melt, quench and vibrations of the glass with PET-MAD, 6 runs (95 atoms): 2,157 to 3,503 s each on 4 vCPUs (AMD EPYC).", "r²SCAN relaxation of the glass in our DFT code, 6 runs (95 atoms): 153 to 1,189 s each on 16 vCPUs (AMD EPYC, Intel Xeon).", "levels of the glass in our DFT code, once with HSE06 and twice with dielectric-dependent PBE0, 6 runs (95 atoms): 379 to 467 s each on 16 vCPUs (AMD EPYC, Intel Xeon).", "melt and quench of the insulator on the channel with PET-MAD, 10 runs (229 atoms): 446 to 1,951 s each on 16 vCPUs (AMD EPYC, Intel Xeon).", "r²SCAN relaxation of the stack in our DFT code, 10 runs (229 atoms): 305 to 992 s each on 16 vCPUs (AMD EPYC, Intel Xeon)."]}